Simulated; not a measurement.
{"material": "amorphous Y₂Zn₂O₅ on GaN", "family": "amorphous insulators on GaN and silicon carbide", "design": {"channel": "GaN", "host": "Zn", "guest": "Y", "share": 0.5, "nitrogen": 0}, "what": "one periodic stack of amorphous Y₂Zn₂O₅ and GaN(0001), with two interfaces", "formula": "Ga120Y26Zn26H18N120O74", "method": "Quenched from the melt with the learned potential PET-MAD, and partly relaxed in r²SCAN with the channel's inner planes held. The barriers use this stack's line-up, HSE06 edges for the channel, and dielectric-dependent PBE0 edges for the vibrating glass. The channel is two mirrored halves, whose backs are capped with hydrogen and face each other across a gap.", "check_against_measurements": {"summary": "Barriers for holes were compared with 18 photoemission values from three groups, mostly of simple oxides on GaN. A change of insulator within one group's values was 0.63 eV off, against 1.03 eV for predicting no change, but among the metal oxides alone it was hardly better than predicting no change. Barriers for electrons failed the same check (1.6 eV off, no better than no change), and oxynitrides, the interface's own dipole and the other properties are unchecked.", "properties": {"barrier for holes": {"bar": "missed, with an error in a change of 0.63 eV, where 0.5 was allowed and predicting no change gives 1.03", "least_change_taken_as_resolved": "0.65 eV"}}, "failed": {"barrier for electrons": "an error in a change of 1.63 eV, against a bar of 0.50 and 1.60 for predicting no change"}}, "known_limit": "Against 12 measured cases on GaN and SiC, ten of this method's conduction edges were within about 0.8 eV, as often high as low. MgO's was about 3 eV too low, and that of an oxide of Al and Ti 1.5 eV too high. So a change in the barrier for electrons between insulators was no better than predicting none.", "caveats": ["By our own rule, a cell is partly crystallised if its cations' strongest Bragg peak is over half a perfect crystal's. Glassy ones have 0.15 to 0.4 of it, and some lie between.", "The hybrid's gaps of these glasses can miss those of real films by about 2 eV either way. Silica's is 9.9 eV against a measured 8.9 (Afanas'ev and Stesmans, 2000), and MgO's barriers on GaN are 2.3 eV for holes and 0.1 for electrons, against a measured 1.2 and 2.8 (Supardan and colleagues, 2019)."], "against_photoemission": "This very pair wasn't compared. In the check's ZnO on GaN, the barrier for holes is 0.71 eV below one group's measured value. This design may miss by another amount.", "quench_ps": 13.8, "partly_crystallised": false, "strongest_bragg_peak_of_the_cations": 0.374, "barriers_ev": {"electrons": 0.659, "holes": 0.723}, "r2scan_gap_at_one_k_point_ev": 2.182, "largest_force_left_ev_angstrom": 0.173, "structure_from_learned_potential": {"lattice_angstrom": [[9.567, 5.524, 0.0], [-9.567, 5.524, 0.0], [0.0, 0.0, 46.912]], "sites_fractional": [["Ga", 0.0033, 0.5029, 0.5975], ["Ga", 0.1658, 0.837, 0.5978], ["Ga", 0.0025, 0.0026, 0.6007], ["Ga", 0.1668, 0.333, 0.6], ["Ga", 0.3356, 0.6707, 0.597], ["Ga", 0.331, 0.1646, 0.5977], ["Ga", 0.5032, 0.4988, 0.5966], ["Ga", 0.6679, 0.8339, 0.5981], ["Ga", 0.5005, 0.0008, 0.597], ["Ga", 0.6674, 0.3323, 0.5963], ["Ga", 0.8303, 0.666, 0.5991], ["Ga", 0.8352, 0.1666, 0.6], ["N", 0.1683, 0.6703, 0.5842], ["N", 0.3339, 0.0001, 0.5839], ["N", 0.1654, 0.167, 0.585], ["N", 0.3336, 0.5004, 0.5851], ["N", 0.5033, 0.8357, 0.584], ["N", 0.4992, 0.3306, 0.5837], ["N", 0.6677, 0.6684, 0.5841], ["N", 0.8353, 0.0012, 0.5857], ["N", 0.6695, 0.1653, 0.5843], ["N", 0.8347, 0.5022, 0.5846], ["N", 0.9972, 0.8341, 0.5853], ["N", 0.0005, 0.3328, 0.5853], ["Ga", 0.1669, 0.6674, 0.5426], ["Ga", 0.3333, 1.0, 0.5425], ["Ga", 0.1659, 0.1666, 0.5433], ["Ga", 0.3328, 0.4994, 0.5431], ["Ga", 0.5008, 0.8337, 0.5425], ["Ga", 0.4996, 0.3326, 0.5424], ["Ga", 0.6673, 0.6672, 0.5426], ["Ga", 0.8341, 0.0005, 0.5436], ["Ga", 0.6677, 0.1663, 0.5427], ["Ga", 0.8338, 0.5009, 0.5428], ["Ga", 0.9993, 0.8337, 0.5434], ["Ga", 0.0, 0.3327, 0.5434], ["N", 0.0, 0.5, 0.5291], ["N", 0.1667, 0.8333, 0.5291], ["N", 0.0, 0.0, 0.5291], ["N", 0.1667, 0.3333, 0.5291], ["N", 0.3333, 0.6667, 0.5291], ["N", 0.3333, 0.1667, 0.5291], ["N", 0.5, 0.5, 0.5291], ["N", 0.6667, 0.8333, 0.5291], ["N", 0.5, 0.0, 0.5291], ["N", 0.6667, 0.3333, 0.5291], ["N", 0.8333, 0.6667, 0.5291], ["N", 0.8333, 0.1667, 0.5291], ["Ga", 0.0, 0.5, 0.4874], ["Ga", 0.1667, 0.8333, 0.4874], ["Ga", 0.0, 0.0, 0.4874], ["Ga", 0.1667, 0.3333, 0.4874], ["Ga", 0.3333, 0.6667, 0.4874], ["Ga", 0.3333, 0.1667, 0.4874], ["Ga", 0.5, 0.5, 0.4874], ["Ga", 0.6667, 0.8333, 0.4874], ["Ga", 0.5, 0.0, 0.4874], ["Ga", 0.6667, 0.3333, 0.4874], ["Ga", 0.8333, 0.6667, 0.4874], ["Ga", 0.8333, 0.1667, 0.4874], ["N", 0.1667, 0.6667, 0.4737], ["N", 0.3333, 1.0, 0.4737], ["N", 0.1667, 0.1667, 0.4737], ["N", 0.3333, 0.5, 0.4737], ["N", 0.5, 0.8333, 0.4737], ["N", 0.5, 0.3333, 0.4737], ["N", 0.6667, 0.6667, 0.4737], ["N", 0.8333, 1.0, 0.4737], ["N", 0.6667, 0.1667, 0.4737], ["N", 0.8333, 0.5, 0.4737], ["N", 0.0, 0.8333, 0.4737], ["N", 1.0, 0.3333, 0.4737], ["Ga", 0.1667, 0.6667, 0.432], ["Ga", 0.3333, 1.0, 0.432], ["Ga", 0.1667, 0.1667, 0.432], ["Ga", 0.3333, 0.5, 0.432], ["Ga", 0.5, 0.8333, 0.432], ["Ga", 0.5, 0.3333, 0.432], ["Ga", 0.6667, 0.6667, 0.432], ["Ga", 0.8333, 1.0, 0.432], ["Ga", 0.6667, 0.1667, 0.432], ["Ga", 0.8333, 0.5, 0.432], ["Ga", 0.0, 0.8333, 0.432], ["Ga", 1.0, 0.3333, 0.432], ["N", 0.0, 0.5, 0.4184], ["N", 0.1667, 0.8333, 0.4184], ["N", 0.0, 0.0, 0.4184], ["N", 0.1667, 0.3333, 0.4184], ["N", 0.3333, 0.6667, 0.4184], ["N", 0.3333, 0.1667, 0.4184], ["N", 0.5, 0.5, 0.4184], ["N", 0.6667, 0.8333, 0.4184], ["N", 0.5, 0.0, 0.4184], ["N", 0.6667, 0.3333, 0.4184], ["N", 0.8333, 0.6667, 0.4184], ["N", 0.8333, 0.1667, 0.4184], ["Ga", 0.0, 0.5, 0.3766], ["Ga", 0.1667, 0.8333, 0.3766], ["Ga", 0.0, 0.0, 0.3766], ["Ga", 0.1667, 0.3333, 0.3766], ["Ga", 0.3333, 0.6667, 0.3766], ["Ga", 0.3333, 0.1667, 0.3766], ["Ga", 0.5, 0.5, 0.3766], ["Ga", 0.6667, 0.8333, 0.3766], ["Ga", 0.5, 0.0, 0.3766], ["Ga", 0.6667, 0.3333, 0.3766], ["Ga", 0.8333, 0.6667, 0.3766], ["Ga", 0.8333, 0.1667, 0.3766], ["N", 0.1667, 0.6667, 0.363], ["N", 0.3333, 1.0, 0.363], ["N", 0.1667, 0.1667, 0.363], ["N", 0.3333, 0.5, 0.363], ["N", 0.5, 0.8333, 0.363], ["N", 0.5, 0.3333, 0.363], ["N", 0.6667, 0.6667, 0.363], ["N", 0.8333, 1.0, 0.363], ["N", 0.6667, 0.1667, 0.363], ["N", 0.8333, 0.5, 0.363], ["N", 0.0, 0.8333, 0.363], ["N", 1.0, 0.3333, 0.363], ["H", 0.3333, 1.0, 0.3413], ["H", 0.1667, 0.1667, 0.3413], ["H", 0.3333, 0.5, 0.3413], ["H", 0.5, 0.8333, 0.3413], ["H", 0.6667, 0.6667, 0.3413], ["H", 0.6667, 0.1667, 0.3413], ["H", 0.8333, 0.5, 0.3413], ["H", 0.0, 0.8333, 0.3413], ["H", 1.0, 0.3333, 0.3413], ["Ga", 0.0008, 0.503, 0.9984], ["Ga", 0.1664, 0.8306, 0.0028], ["Ga", 0.0026, 0.9995, 0.0019], ["Ga", 0.1684, 0.3367, 0.998], ["Ga", 0.3378, 0.6699, 0.9964], ["Ga", 0.3326, 0.1683, 0.0017], ["Ga", 0.4976, 0.4991, 1.0], ["Ga", 0.6686, 0.8349, 1.0], ["Ga", 0.5016, 0.0086, 0.0012], ["Ga", 0.67, 0.3388, 0.0018], ["Ga", 0.8348, 0.6683, 0.0013], ["Ga", 0.8311, 0.1673, 0.0008], ["N", 0.1706, 0.6641, 0.0131], ["N", 0.3321, 0.0008, 0.0147], ["N", 0.1666, 0.1706, 0.0137], ["N", 0.3325, 0.5032, 0.0127], ["N", 0.5017, 0.8374, 0.012], ["N", 0.4997, 0.3349, 0.0142], ["N", 0.666, 0.6677, 0.0135], ["N", 0.834, 0.9999, 0.0138], ["N", 0.6679, 0.1709, 0.0148], ["N", 0.838, 0.5042, 0.0143], ["N", 0.0006, 0.833, 0.015], ["N", 0.0009, 0.3355, 0.0124], ["Ga", 0.1675, 0.6652, 0.0549], ["Ga", 0.3333, 0.0003, 0.056], ["Ga", 0.1668, 0.168, 0.0554], ["Ga", 0.3328, 0.5007, 0.0546], ["Ga", 0.4996, 0.8329, 0.0547], ["Ga", 0.5001, 0.3339, 0.0556], ["Ga", 0.6664, 0.6667, 0.0553], ["Ga", 0.8331, 0.9998, 0.0555], ["Ga", 0.6671, 0.1673, 0.0559], ["Ga", 0.8348, 0.5007, 0.0556], ["Ga", 1.0, 0.8332, 0.0562], ["Ga", 0.0008, 0.3342, 0.0545], ["N", 0.0, 0.5, 0.069], ["N", 0.1667, 0.8333, 0.069], ["N", 0.0, 0.0, 0.069], ["N", 0.1667, 0.3333, 0.069], ["N", 0.3333, 0.6667, 0.069], ["N", 0.3333, 0.1667, 0.069], ["N", 0.5, 0.5, 0.069], ["N", 0.6667, 0.8333, 0.069], ["N", 0.5, 0.0, 0.069], ["N", 0.6667, 0.3333, 0.069], ["N", 0.8333, 0.6667, 0.069], ["N", 0.8333, 0.1667, 0.069], ["Ga", 0.0, 0.5, 0.1107], ["Ga", 0.1667, 0.8333, 0.1107], ["Ga", 0.0, 0.0, 0.1107], ["Ga", 0.1667, 0.3333, 0.1107], ["Ga", 0.3333, 0.6667, 0.1107], ["Ga", 0.3333, 0.1667, 0.1107], ["Ga", 0.5, 0.5, 0.1107], ["Ga", 0.6667, 0.8333, 0.1107], ["Ga", 0.5, 0.0, 0.1107], ["Ga", 0.6667, 0.3333, 0.1107], ["Ga", 0.8333, 0.6667, 0.1107], ["Ga", 0.8333, 0.1667, 0.1107], ["N", 0.1667, 0.6667, 0.1244], ["N", 0.3333, 1.0, 0.1244], ["N", 0.1667, 0.1667, 0.1244], ["N", 0.3333, 0.5, 0.1244], ["N", 0.5, 0.8333, 0.1244], ["N", 0.5, 0.3333, 0.1244], ["N", 0.6667, 0.6667, 0.1244], ["N", 0.8333, 1.0, 0.1244], ["N", 0.6667, 0.1667, 0.1244], ["N", 0.8333, 0.5, 0.1244], ["N", 0.0, 0.8333, 0.1244], ["N", 1.0, 0.3333, 0.1244], ["Ga", 0.1667, 0.6667, 0.1661], ["Ga", 0.3333, 1.0, 0.1661], ["Ga", 0.1667, 0.1667, 0.1661], ["Ga", 0.3333, 0.5, 0.1661], ["Ga", 0.5, 0.8333, 0.1661], ["Ga", 0.5, 0.3333, 0.1661], ["Ga", 0.6667, 0.6667, 0.1661], ["Ga", 0.8333, 1.0, 0.1661], ["Ga", 0.6667, 0.1667, 0.1661], ["Ga", 0.8333, 0.5, 0.1661], ["Ga", 0.0, 0.8333, 0.1661], ["Ga", 1.0, 0.3333, 0.1661], ["N", 0.0, 0.5, 0.1797], ["N", 0.1667, 0.8333, 0.1797], ["N", 0.0, 0.0, 0.1797], ["N", 0.1667, 0.3333, 0.1797], ["N", 0.3333, 0.6667, 0.1797], ["N", 0.3333, 0.1667, 0.1797], ["N", 0.5, 0.5, 0.1797], ["N", 0.6667, 0.8333, 0.1797], ["N", 0.5, 0.0, 0.1797], ["N", 0.6667, 0.3333, 0.1797], ["N", 0.8333, 0.6667, 0.1797], ["N", 0.8333, 0.1667, 0.1797], ["Ga", 0.0, 0.5, 0.2215], ["Ga", 0.1667, 0.8333, 0.2215], ["Ga", 0.0, 0.0, 0.2215], ["Ga", 0.1667, 0.3333, 0.2215], ["Ga", 0.3333, 0.6667, 0.2215], ["Ga", 0.3333, 0.1667, 0.2215], ["Ga", 0.5, 0.5, 0.2215], ["Ga", 0.6667, 0.8333, 0.2215], ["Ga", 0.5, 0.0, 0.2215], ["Ga", 0.6667, 0.3333, 0.2215], ["Ga", 0.8333, 0.6667, 0.2215], ["Ga", 0.8333, 0.1667, 0.2215], ["N", 0.1667, 0.6667, 0.2351], ["N", 0.3333, 1.0, 0.2351], ["N", 0.1667, 0.1667, 0.2351], ["N", 0.3333, 0.5, 0.2351], ["N", 0.5, 0.8333, 0.2351], ["N", 0.5, 0.3333, 0.2351], ["N", 0.6667, 0.6667, 0.2351], ["N", 0.8333, 1.0, 0.2351], ["N", 0.6667, 0.1667, 0.2351], ["N", 0.8333, 0.5, 0.2351], ["N", 0.0, 0.8333, 0.2351], ["N", 1.0, 0.3333, 0.2351], ["H", 0.3333, 1.0, 0.2568], ["H", 0.1667, 0.1667, 0.2568], ["H", 0.3333, 0.5, 0.2568], ["H", 0.5, 0.8333, 0.2568], ["H", 0.6667, 0.6667, 0.2568], ["H", 0.6667, 0.1667, 0.2568], ["H", 0.8333, 0.5, 0.2568], ["H", 0.0, 0.8333, 0.2568], ["H", 1.0, 0.3333, 0.2568], ["O", 0.9557, 0.1373, 0.7347], ["Zn", 0.4915, 0.1651, 0.6542], ["O", 0.8472, 0.4786, 0.6824], ["O", 0.1825, 0.2615, 0.7808], ["Y", 0.5022, 0.1888, 0.7206], ["Y", 0.7161, 0.0286, 0.7336], ["Zn", 0.1071, 0.8353, 0.7648], ["O", 0.3556, 0.6871, 0.9557], ["Y", 0.5437, 0.9119, 0.9337], ["O", 0.3863, 0.5423, 0.6829], ["O", 0.172, 0.3353, 0.6397], ["Zn", 0.9574, 0.002, 0.8482], ["O", 0.3281, 0.2969, 0.8417], ["Zn", 0.7026, 0.3792, 0.8328], ["O", 0.818, 0.662, 0.6393], ["O", 0.0135, 0.9558, 0.8142], ["Zn", 0.5033, 0.6562, 0.6509], ["Y", 0.9881, 0.1495, 0.6744], ["Y", 0.3533, 0.5055, 0.9267], ["Zn", 0.8526, 0.0075, 0.9469], ["O", 0.8772, 0.4152, 0.8182], ["O", 0.6775, 0.8378, 0.9581], ["O", 0.4918, 0.5095, 0.9611], ["O", 0.3471, 0.0421, 0.8019], ["O", 0.9826, 0.8405, 0.6888], ["O", 0.2997, 0.511, 0.7444], ["O", 0.5748, 0.1957, 0.8515], ["O", 0.4932, 0.2097, 0.9049], ["Zn", 0.3171, 0.8474, 0.7134], ["Y", 0.4833, 0.6707, 0.7225], ["O", 0.8257, 0.3415, 0.9061], ["O", 0.6053, 0.346, 0.7959], ["O", 0.351, 0.6908, 0.6364], ["O", 0.9143, 0.8352, 0.8681], ["O", 0.2347, 0.5178, 0.82], ["O", 0.9896, 0.1812, 0.8557], ["O", 0.3502, 0.0098, 0.688], ["Y", 0.0664, 0.5452, 0.7972], ["O", 0.663, 0.8317, 0.7533], ["O", 0.5082, 0.8679, 0.7043], ["O", 0.7271, 0.172, 0.6976], ["O", 0.529, 0.3189, 0.6825], ["Zn", 0.8476, 0.1116, 0.8826], ["O", 0.0344, 0.9453, 0.7538], ["Y", 0.6445, 0.9882, 0.6672], ["O", 0.0627, 0.739, 0.8034], ["Zn", 0.171, 0.9241, 0.8212], ["Y", 0.3768, 0.2564, 0.797], ["Y", 0.1868, 0.5188, 0.665], ["O", 0.1879, 0.1769, 0.6909], ["Zn", 0.7571, 0.6718, 0.8789], ["O", 0.3534, 0.8745, 0.9134], ["O", 0.0011, 0.0066, 0.6404], ["Zn", 0.4621, 0.0171, 0.8322], ["Zn", 0.0813, 0.8406, 0.882], ["O", 0.1937, 0.7014, 0.686], ["O", 0.8343, 0.1667, 0.6407], ["O", 0.6772, 0.3621, 0.9632], ["Zn", 0.356, 0.0291, 0.8893], ["Zn", 0.3075, 0.9784, 0.9459], ["O", 0.0601, 0.3556, 0.6954], ["O", 0.4821, 0.5175, 0.7943], ["O", 0.0058, 0.988, 0.9624], ["O", 0.0126, 0.5078, 0.6368], ["Y", 0.9815, 0.079, 0.7796], ["O", 0.256, 0.8085, 0.7527], ["Zn", 0.2923, 0.4681, 0.7836], ["Y", 0.4821, 0.6564, 0.8282], ["Zn", 0.1747, 0.0063, 0.6686], ["Y", 0.8104, 0.5022, 0.93], ["Y", 0.6212, 0.4905, 0.7566], ["O", 0.6533, 0.5603, 0.9102], ["O", 0.8356, 0.6766, 0.9617], ["O", 0.8177, 0.6719, 0.7685], ["O", 0.4301, 0.5611, 0.8715], ["O", 0.6905, 0.5362, 0.8483], ["O", 0.3296, 0.1606, 0.962], ["Zn", 0.4111, 0.9342, 0.7765], ["Y", 0.1933, 0.2881, 0.7317], ["O", 0.9655, 0.1269, 0.9155], ["O", 0.7896, 0.094, 0.7842], ["O", 0.5611, 0.0772, 0.7542], ["O", 0.163, 0.8476, 0.6371], ["O", 0.6647, 0.8286, 0.6386], ["Zn", 0.0085, 0.8277, 0.9431], ["Y", 0.7484, 0.2732, 0.7805], ["O", 0.8189, 0.1513, 0.9621], ["O", 0.7968, 0.9452, 0.6912], ["O", 0.1627, 0.4906, 0.9078], ["O", 0.1596, 0.8152, 0.9637], ["Y", 0.0013, 0.6827, 0.6654], ["O", 0.9608, 0.4132, 0.7618], ["Zn", 0.5153, 0.2343, 0.9452], ["O", 0.4979, 0.0355, 0.9621], ["Y", 0.2019, 0.3786, 0.8598], ["O", 0.706, 0.805, 0.8219], ["O", 0.4783, 0.868, 0.8115], ["O", 0.6467, 0.6192, 0.7185], ["Y", 0.8474, 0.8133, 0.7273], ["O", 0.6681, 0.3207, 0.6354], ["O", 0.9958, 0.506, 0.9583], ["Y", 0.4885, 0.3792, 0.8739], ["Zn", 0.8383, 0.3406, 0.6526], ["Zn", 0.6592, 0.2004, 0.8881], ["O", 0.4024, 0.2834, 0.7464], ["Zn", 0.679, 0.4767, 0.66], ["Y", 0.8434, 0.7166, 0.8127], ["Zn", 0.8411, 0.8408, 0.6582], ["O", 0.1739, 0.9791, 0.9142], ["O", 0.6696, 0.0298, 0.8977], ["O", 0.2492, 0.9203, 0.858], ["Y", 0.3558, 0.3374, 0.6638], ["Y", 0.8908, 0.3784, 0.7172], ["Y", 0.9753, 0.3213, 0.9336], ["Zn", 0.3213, 0.8462, 0.6549], ["Y", 0.1682, 0.1567, 0.9313], ["O", 0.2973, 0.3205, 0.9015], ["Y", 0.1736, 0.6755, 0.9287], ["Zn", 0.6592, 0.9026, 0.7932], ["O", 0.4956, 0.0012, 0.6372], ["Zn", 0.6634, 0.6588, 0.9465], ["O", 0.7022, 0.3562, 0.7399], ["O", 0.9933, 0.6914, 0.9111], ["O", 0.5209, 0.5007, 0.6358], ["O", 0.1729, 0.3383, 0.958], ["O", 0.3258, 0.1586, 0.637]]}, "structure_after_r2scan": {"lattice_angstrom": [[9.567, 5.524, 0.0], [-9.567, 5.524, 0.0], [0.0, 0.0, 46.912]], "sites_fractional": [["Ga", 0.003, 0.5029, 0.5979], ["Ga", 0.1655, 0.8373, 0.5975], ["Ga", 0.003, 0.0037, 0.6007], ["Ga", 0.1676, 0.3343, 0.5999], ["Ga", 0.3364, 0.6713, 0.5966], ["Ga", 0.3316, 0.166, 0.5978], ["Ga", 0.5033, 0.4996, 0.5967], ["Ga", 0.6685, 0.8348, 0.598], ["Ga", 0.5011, 0.0019, 0.5969], ["Ga", 0.6679, 0.3331, 0.5968], ["Ga", 0.8307, 0.6668, 0.5993], ["Ga", 0.8359, 0.168, 0.5996], ["N", 0.1683, 0.6705, 0.5842], ["N", 0.3342, 0.0013, 0.5839], ["N", 0.166, 0.1682, 0.5849], ["N", 0.3343, 0.501, 0.5848], ["N", 0.5042, 0.8371, 0.5838], ["N", 0.5003, 0.3317, 0.5838], ["N", 0.6681, 0.6691, 0.5841], ["N", 0.8357, 0.002, 0.5856], ["N", 0.67, 0.1667, 0.5843], ["N", 0.835, 0.5029, 0.5847], ["N", 0.9969, 0.8349, 0.5852], ["N", 0.0013, 0.3342, 0.5851], ["Ga", 0.1667, 0.6672, 0.5427], ["Ga", 0.3334, 0.0003, 0.5426], ["Ga", 0.166, 0.1668, 0.5433], ["Ga", 0.3329, 0.4994, 0.5431], ["Ga", 0.501, 0.834, 0.5425], ["Ga", 0.4998, 0.3328, 0.5426], ["Ga", 0.6674, 0.6673, 0.5427], ["Ga", 0.8342, 0.0006, 0.5436], ["Ga", 0.6677, 0.1666, 0.5428], ["Ga", 0.8339, 0.5011, 0.5431], ["Ga", 0.999, 0.8338, 0.5434], ["Ga", 0.0003, 0.3331, 0.5434], ["N", 0.0, 0.5, 0.5291], ["N", 0.1667, 0.8333, 0.5291], ["N", 0.0, 0.0, 0.5291], ["N", 0.1667, 0.3333, 0.5291], ["N", 0.3333, 0.6667, 0.5291], ["N", 0.3333, 0.1667, 0.5291], ["N", 0.5, 0.5, 0.5291], ["N", 0.6667, 0.8333, 0.5291], ["N", 0.5, 0.0, 0.5291], ["N", 0.6667, 0.3333, 0.5291], ["N", 0.8333, 0.6667, 0.5291], ["N", 0.8333, 0.1667, 0.5291], ["Ga", 0.0, 0.5, 0.4874], ["Ga", 0.1667, 0.8333, 0.4874], ["Ga", 0.0, 0.0, 0.4874], ["Ga", 0.1667, 0.3333, 0.4874], ["Ga", 0.3333, 0.6667, 0.4874], ["Ga", 0.3333, 0.1667, 0.4874], ["Ga", 0.5, 0.5, 0.4874], ["Ga", 0.6667, 0.8333, 0.4874], ["Ga", 0.5, 0.0, 0.4874], ["Ga", 0.6667, 0.3333, 0.4874], ["Ga", 0.8333, 0.6667, 0.4874], ["Ga", 0.8333, 0.1667, 0.4874], ["N", 0.1667, 0.6667, 0.4737], ["N", 0.3333, 1.0, 0.4737], ["N", 0.1667, 0.1667, 0.4737], ["N", 0.3333, 0.5, 0.4737], ["N", 0.5, 0.8333, 0.4737], ["N", 0.5, 0.3333, 0.4737], ["N", 0.6667, 0.6667, 0.4737], ["N", 0.8333, 1.0, 0.4737], ["N", 0.6667, 0.1667, 0.4737], ["N", 0.8333, 0.5, 0.4737], ["N", 0.0, 0.8333, 0.4737], ["N", 1.0, 0.3333, 0.4737], ["Ga", 0.1667, 0.6667, 0.432], ["Ga", 0.3333, 1.0, 0.432], ["Ga", 0.1667, 0.1667, 0.432], ["Ga", 0.3333, 0.5, 0.432], ["Ga", 0.5, 0.8333, 0.432], ["Ga", 0.5, 0.3333, 0.432], ["Ga", 0.6667, 0.6667, 0.432], ["Ga", 0.8333, 1.0, 0.432], ["Ga", 0.6667, 0.1667, 0.432], ["Ga", 0.8333, 0.5, 0.432], ["Ga", 0.0, 0.8333, 0.432], ["Ga", 1.0, 0.3333, 0.432], ["N", 0.0, 0.5, 0.4184], ["N", 0.1667, 0.8333, 0.4184], ["N", 0.0, 0.0, 0.4184], ["N", 0.1667, 0.3333, 0.4184], ["N", 0.3333, 0.6667, 0.4184], ["N", 0.3333, 0.1667, 0.4184], ["N", 0.5, 0.5, 0.4184], ["N", 0.6667, 0.8333, 0.4184], ["N", 0.5, 0.0, 0.4184], ["N", 0.6667, 0.3333, 0.4184], ["N", 0.8333, 0.6667, 0.4184], ["N", 0.8333, 0.1667, 0.4184], ["Ga", 0.0, 0.5, 0.3766], ["Ga", 0.1667, 0.8333, 0.3766], ["Ga", 0.0, 0.0, 0.3766], ["Ga", 0.1667, 0.3333, 0.3766], ["Ga", 0.3333, 0.6667, 0.3766], ["Ga", 0.3333, 0.1667, 0.3766], ["Ga", 0.5, 0.5, 0.3766], ["Ga", 0.6667, 0.8333, 0.3766], ["Ga", 0.5, 0.0, 0.3766], ["Ga", 0.6667, 0.3333, 0.3766], ["Ga", 0.8333, 0.6667, 0.3766], ["Ga", 0.8333, 0.1667, 0.3766], ["N", 0.1667, 0.6667, 0.363], ["N", 0.3333, 1.0, 0.363], ["N", 0.1667, 0.1667, 0.363], ["N", 0.3333, 0.5, 0.363], ["N", 0.5, 0.8333, 0.363], ["N", 0.5, 0.3333, 0.363], ["N", 0.6667, 0.6667, 0.363], ["N", 0.8333, 1.0, 0.363], ["N", 0.6667, 0.1667, 0.363], ["N", 0.8333, 0.5, 0.363], ["N", 0.0, 0.8333, 0.363], ["N", 1.0, 0.3333, 0.363], ["H", 0.3333, 1.0, 0.3413], ["H", 0.1667, 0.1667, 0.3413], ["H", 0.3333, 0.5, 0.3413], ["H", 0.5, 0.8333, 0.3413], ["H", 0.6667, 0.6667, 0.3413], ["H", 0.6667, 0.1667, 0.3413], ["H", 0.8333, 0.5, 0.3413], ["H", 0.0, 0.8333, 0.3413], ["H", 1.0, 0.3333, 0.3413], ["Ga", 0.9988, 0.4993, 0.9982], ["Ga", 0.1642, 0.8265, 0.0025], ["Ga", 0.0005, 0.9958, 0.0019], ["Ga", 0.1656, 0.3326, 0.9978], ["Ga", 0.3351, 0.6659, 0.9959], ["Ga", 0.3307, 0.1644, 0.0013], ["Ga", 0.4945, 0.4952, 0.9991], ["Ga", 0.6662, 0.8309, 0.9993], ["Ga", 0.4997, 0.0048, 0.0011], ["Ga", 0.6682, 0.336, 0.0017], ["Ga", 0.833, 0.6655, 0.001], ["Ga", 0.8283, 0.1632, 0.0007], ["N", 0.1688, 0.6606, 0.013], ["N", 0.3302, 0.9972, 0.0146], ["N", 0.165, 0.1672, 0.0136], ["N", 0.3304, 0.4998, 0.0124], ["N", 0.4998, 0.8337, 0.0117], ["N", 0.4976, 0.3321, 0.014], ["N", 0.6635, 0.664, 0.0131], ["N", 0.8316, 0.9959, 0.0137], ["N", 0.6656, 0.1678, 0.0148], ["N", 0.8365, 0.5017, 0.0142], ["N", 0.9991, 0.8297, 0.015], ["N", 0.9985, 0.332, 0.0124], ["Ga", 0.1673, 0.6646, 0.0548], ["Ga", 0.3331, 0.9999, 0.0559], ["Ga", 0.1666, 0.1677, 0.0553], ["Ga", 0.3325, 0.5002, 0.0543], ["Ga", 0.4993, 0.8325, 0.0545], ["Ga", 0.4997, 0.3337, 0.0554], ["Ga", 0.666, 0.6662, 0.055], ["Ga", 0.8327, 0.9993, 0.0554], ["Ga", 0.6667, 0.1669, 0.0558], ["Ga", 0.8347, 0.5005, 0.0555], ["Ga", 0.9997, 0.8327, 0.0561], ["Ga", 0.0005, 0.3337, 0.0545], ["N", 0.0, 0.5, 0.069], ["N", 0.1667, 0.8333, 0.069], ["N", 0.0, 0.0, 0.069], ["N", 0.1667, 0.3333, 0.069], ["N", 0.3333, 0.6667, 0.069], ["N", 0.3333, 0.1667, 0.069], ["N", 0.5, 0.5, 0.069], ["N", 0.6667, 0.8333, 0.069], ["N", 0.5, 0.0, 0.069], ["N", 0.6667, 0.3333, 0.069], ["N", 0.8333, 0.6667, 0.069], ["N", 0.8333, 0.1667, 0.069], ["Ga", 0.0, 0.5, 0.1107], ["Ga", 0.1667, 0.8333, 0.1107], ["Ga", 0.0, 0.0, 0.1107], ["Ga", 0.1667, 0.3333, 0.1107], ["Ga", 0.3333, 0.6667, 0.1107], ["Ga", 0.3333, 0.1667, 0.1107], ["Ga", 0.5, 0.5, 0.1107], ["Ga", 0.6667, 0.8333, 0.1107], ["Ga", 0.5, 0.0, 0.1107], ["Ga", 0.6667, 0.3333, 0.1107], ["Ga", 0.8333, 0.6667, 0.1107], ["Ga", 0.8333, 0.1667, 0.1107], ["N", 0.1667, 0.6667, 0.1244], ["N", 0.3333, 1.0, 0.1244], ["N", 0.1667, 0.1667, 0.1244], ["N", 0.3333, 0.5, 0.1244], ["N", 0.5, 0.8333, 0.1244], ["N", 0.5, 0.3333, 0.1244], ["N", 0.6667, 0.6667, 0.1244], ["N", 0.8333, 1.0, 0.1244], ["N", 0.6667, 0.1667, 0.1244], ["N", 0.8333, 0.5, 0.1244], ["N", 0.0, 0.8333, 0.1244], ["N", 1.0, 0.3333, 0.1244], ["Ga", 0.1667, 0.6667, 0.1661], ["Ga", 0.3333, 1.0, 0.1661], ["Ga", 0.1667, 0.1667, 0.1661], ["Ga", 0.3333, 0.5, 0.1661], ["Ga", 0.5, 0.8333, 0.1661], ["Ga", 0.5, 0.3333, 0.1661], ["Ga", 0.6667, 0.6667, 0.1661], ["Ga", 0.8333, 1.0, 0.1661], ["Ga", 0.6667, 0.1667, 0.1661], ["Ga", 0.8333, 0.5, 0.1661], ["Ga", 0.0, 0.8333, 0.1661], ["Ga", 1.0, 0.3333, 0.1661], ["N", 0.0, 0.5, 0.1797], ["N", 0.1667, 0.8333, 0.1797], ["N", 0.0, 0.0, 0.1797], ["N", 0.1667, 0.3333, 0.1797], ["N", 0.3333, 0.6667, 0.1797], ["N", 0.3333, 0.1667, 0.1797], ["N", 0.5, 0.5, 0.1797], ["N", 0.6667, 0.8333, 0.1797], ["N", 0.5, 0.0, 0.1797], ["N", 0.6667, 0.3333, 0.1797], ["N", 0.8333, 0.6667, 0.1797], ["N", 0.8333, 0.1667, 0.1797], ["Ga", 0.0, 0.5, 0.2215], ["Ga", 0.1667, 0.8333, 0.2215], ["Ga", 0.0, 0.0, 0.2215], ["Ga", 0.1667, 0.3333, 0.2215], ["Ga", 0.3333, 0.6667, 0.2215], ["Ga", 0.3333, 0.1667, 0.2215], ["Ga", 0.5, 0.5, 0.2215], ["Ga", 0.6667, 0.8333, 0.2215], ["Ga", 0.5, 0.0, 0.2215], ["Ga", 0.6667, 0.3333, 0.2215], ["Ga", 0.8333, 0.6667, 0.2215], ["Ga", 0.8333, 0.1667, 0.2215], ["N", 0.1667, 0.6667, 0.2351], ["N", 0.3333, 1.0, 0.2351], ["N", 0.1667, 0.1667, 0.2351], ["N", 0.3333, 0.5, 0.2351], ["N", 0.5, 0.8333, 0.2351], ["N", 0.5, 0.3333, 0.2351], ["N", 0.6667, 0.6667, 0.2351], ["N", 0.8333, 1.0, 0.2351], ["N", 0.6667, 0.1667, 0.2351], ["N", 0.8333, 0.5, 0.2351], ["N", 0.0, 0.8333, 0.2351], ["N", 1.0, 0.3333, 0.2351], ["H", 0.3333, 1.0, 0.2568], ["H", 0.1667, 0.1667, 0.2568], ["H", 0.3333, 0.5, 0.2568], ["H", 0.5, 0.8333, 0.2568], ["H", 0.6667, 0.6667, 0.2568], ["H", 0.6667, 0.1667, 0.2568], ["H", 0.8333, 0.5, 0.2568], ["H", 0.0, 0.8333, 0.2568], ["H", 1.0, 0.3333, 0.2568], ["O", 0.9493, 0.1681, 0.7362], ["Zn", 0.4897, 0.1665, 0.6546], ["O", 0.8538, 0.4823, 0.684], ["O", 0.1806, 0.2741, 0.7803], ["Y", 0.4977, 0.1973, 0.7206], ["Y", 0.7141, 0.0351, 0.7334], ["Zn", 0.1195, 0.8706, 0.7624], ["O", 0.3487, 0.678, 0.9553], ["Y", 0.5393, 0.9046, 0.9329], ["O", 0.387, 0.5474, 0.6834], ["O", 0.1735, 0.3398, 0.6395], ["Zn", 0.8898, 0.9647, 0.8428], ["O", 0.3401, 0.3298, 0.8404], ["Zn", 0.6881, 0.397, 0.832], ["O", 0.8197, 0.6637, 0.6395], ["O", 0.0029, 0.9573, 0.8125], ["Zn", 0.5056, 0.6588, 0.6514], ["Y", 0.9891, 0.1589, 0.6738], ["Y", 0.3462, 0.4983, 0.9252], ["Zn", 0.8471, 0.9986, 0.947], ["O", 0.8785, 0.5066, 0.8209], ["O", 0.6712, 0.8289, 0.9573], ["O", 0.486, 0.5015, 0.9601], ["O", 0.345, 0.0614, 0.8014], ["O", 0.985, 0.8442, 0.6887], ["O", 0.2947, 0.524, 0.7449], ["O", 0.5747, 0.2159, 0.8516], ["O", 0.4841, 0.193, 0.9056], ["Zn", 0.3232, 0.8605, 0.7112], ["Y", 0.4815, 0.6784, 0.7231], ["O", 0.8202, 0.3329, 0.9061], ["O", 0.6028, 0.3526, 0.7945], ["O", 0.3533, 0.692, 0.6358], ["O", 0.9046, 0.8148, 0.8638], ["O", 0.2284, 0.5178, 0.8222], ["O", 0.9752, 0.164, 0.8537], ["O", 0.3535, 0.0233, 0.6869], ["Y", 0.0693, 0.5652, 0.7996], ["O", 0.6638, 0.8399, 0.7532], ["O", 0.5131, 0.8766, 0.7037], ["O", 0.7418, 0.1813, 0.6954], ["O", 0.5312, 0.3263, 0.6827], ["Zn", 0.8423, 0.1002, 0.8824], ["O", 0.0335, 0.97, 0.7515], ["Y", 0.6488, 0.9924, 0.6666], ["O", 0.0815, 0.7664, 0.7992], ["Zn", 0.1688, 0.9451, 0.8208], ["Y", 0.3735, 0.2721, 0.7953], ["Y", 0.189, 0.5244, 0.6646], ["O", 0.1849, 0.1825, 0.6913], ["Zn", 0.7526, 0.6605, 0.879], ["O", 0.3472, 0.8632, 0.913], ["O", 0.0027, 0.0107, 0.6403], ["Zn", 0.4608, 0.0368, 0.8312], ["Zn", 0.0715, 0.8377, 0.8811], ["O", 0.2002, 0.7103, 0.6849], ["O", 0.8356, 0.1685, 0.6399], ["O", 0.6747, 0.3541, 0.9632], ["Zn", 0.346, 0.0142, 0.8899], ["Zn", 0.301, 0.9684, 0.9457], ["O", 0.0682, 0.3655, 0.6956], ["O", 0.4811, 0.5213, 0.7915], ["O", 0.9993, 0.979, 0.9626], ["O", 0.0104, 0.5069, 0.6373], ["Y", 0.9772, 0.0936, 0.7801], ["O", 0.2643, 0.8409, 0.7496], ["Zn", 0.2889, 0.4844, 0.7844], ["Y", 0.4978, 0.6185, 0.8327], ["Zn", 0.1715, 0.0107, 0.6694], ["Y", 0.8087, 0.4944, 0.9302], ["Y", 0.6242, 0.4989, 0.7553], ["O", 0.6524, 0.5451, 0.9099], ["O", 0.832, 0.6702, 0.9614], ["O", 0.8207, 0.6819, 0.767], ["O", 0.4202, 0.554, 0.8783], ["O", 0.6439, 0.5376, 0.8475], ["O", 0.3263, 0.1521, 0.9618], ["Zn", 0.4115, 0.9497, 0.7762], ["Y", 0.1891, 0.3, 0.7318], ["O", 0.9583, 0.1161, 0.9155], ["O", 0.7819, 0.0989, 0.7859], ["O", 0.5653, 0.0914, 0.7531], ["O", 0.1621, 0.8472, 0.6366], ["O", 0.6671, 0.831, 0.6385], ["Zn", 0.0039, 0.8197, 0.9426], ["Y", 0.7383, 0.2759, 0.7797], ["O", 0.8116, 0.1419, 0.9621], ["O", 0.8034, 0.9533, 0.6913], ["O", 0.1505, 0.4774, 0.9071], ["O", 0.1538, 0.8057, 0.9636], ["Y", 0.0025, 0.6845, 0.6658], ["O", 0.9554, 0.4227, 0.766], ["Zn", 0.514, 0.2196, 0.9457], ["O", 0.4929, 0.0268, 0.9618], ["Y", 0.1877, 0.3717, 0.8607], ["O", 0.7069, 0.8107, 0.824], ["O", 0.48, 0.8971, 0.8101], ["O", 0.6445, 0.6262, 0.7177], ["Y", 0.8465, 0.8196, 0.7268], ["O", 0.6687, 0.3222, 0.6359], ["O", 0.9925, 0.4977, 0.9581], ["Y", 0.4756, 0.3632, 0.8765], ["Zn", 0.834, 0.3374, 0.6551], ["Zn", 0.6536, 0.1949, 0.8874], ["O", 0.4026, 0.2955, 0.7455], ["Zn", 0.6824, 0.4801, 0.6608], ["Y", 0.8603, 0.713, 0.811], ["Zn", 0.8437, 0.8449, 0.6584], ["O", 0.1638, 0.9674, 0.9147], ["O", 0.6616, 0.0231, 0.8967], ["O", 0.2421, 0.9274, 0.8572], ["Y", 0.356, 0.3416, 0.6644], ["Y", 0.9, 0.3813, 0.7191], ["Y", 0.9686, 0.3105, 0.9336], ["Zn", 0.3225, 0.848, 0.6536], ["Y", 0.1619, 0.1477, 0.932], ["O", 0.281, 0.3031, 0.9008], ["Y", 0.1667, 0.6654, 0.9282], ["Zn", 0.6486, 0.9032, 0.7949], ["O", 0.497, 0.0029, 0.637], ["Zn", 0.6589, 0.6482, 0.9459], ["O", 0.7043, 0.3616, 0.7392], ["O", 0.9889, 0.6832, 0.9102], ["O", 0.5197, 0.5025, 0.6358], ["O", 0.1642, 0.3278, 0.9579], ["O", 0.3277, 0.1649, 0.6369]]}, "definitions": "The barrier for holes is the channel's valence edge less the insulator's, and that for electrons is the insulator's conduction edge less the channel's. By our own rule, the glass's valence edge passes over one filled level for every 20 anions, which in oxides usually puts it 0.2 to 0.7 eV under the highest, and with nitrogen can put it further. Its conduction edge passes over up to as many empty levels that are spread over fewer than ten atoms.", "run_times": ["r²SCAN and HSE06 on the channel's crystal (4 atoms): 11 s on 16 vCPUs (Intel Xeon).", "melt, quench and vibrations of the glass with PET-MAD, 6 runs (117 atoms): 1,657 to 2,624 s each on 4 vCPUs (AMD EPYC).", "r²SCAN relaxation of the glass in the DFT code, 6 runs (117 atoms): 136 to 1,255 s each on 16 vCPUs (AMD EPYC, Intel Xeon).", "levels of the glass in the DFT code, once with HSE06 and twice with dielectric-dependent PBE0, 6 runs (117 atoms): 314 to 1,320 s each on 16 vCPUs (AMD EPYC, Intel Xeon).", "melt and quench of the insulator on the channel with PET-MAD, 10 runs (294 atoms): 1,247 to 6,400 s each on 16 vCPUs (AMD EPYC, Intel Xeon).", "r²SCAN relaxation of the stack in the DFT code, 10 runs (384 atoms): 388 to 863 s each on 16 vCPUs (Intel Xeon)."]}